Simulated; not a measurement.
{"reaction": "Ca(Me-amd)2 + H2O → Ca(OH)(Me-amd) + HMe-amd", "what": "Exchange of Me-amd in bis(N,N'-dimethylacetamidinato)calcium with H2O, in the gas", "ligands": {"Me-amd": "N,N'-dimethylacetamidinato", "OH": "hydroxo"}, "about": "Each species is calculated as one uncharged molecule in vacuum, in its lowest form found, whatever its form in a real solid, liquid or vapour. Molecules are chosen to fill series, and some have never been made.", "series": ["Exchange of Me-amd in M(Me-amd)2 with H2O, in the gas", "Exchange of X in CaX2 with H2O, in the gas"], "method": {"program": "The DFT code, in Gaussian basis sets, with all electrons and scalar relativity (X2C).", "structures": "Shapes, conformers and spins were searched with the learned potential OrbMol-v2. The lowest few of each spin were then relaxed in PBE0-D3(BJ), which also gave the harmonic vibrations. That used x2c-TZVPPall on C and H, and the energies' basis on other atoms.", "energies": "Single points on those structures, each with a search for lower electronic states, in x2c-TZVPPall (quadruple zeta from K on) with added diffuse functions, and with no counterpoise correction. Open shells are unrestricted, and so is a singlet where that lowers it. Each species has the spin that is lowest in ωB97M-V, which is the main method. ωB97M(2) is a double hybrid.", "CCSD(T)": "On restricted Hartree–Fock orbitals, in x2c-TZVPPall, plus MP2's change on going to x2c-QZVPPall with added diffuse functions. Hf to Hg instead have cc-pwCVTZ-PP and cc-pwCVQZ-PP, with core potentials. The valence is correlated, with any shells just under it, and the rest is frozen. It isn't extrapolated to a complete basis.", "thermal_terms": "An ideal gas at 1 bar, of rigid rotors with PBE0-D3(BJ)'s unscaled harmonic vibrations. The entropy of modes under about 100 cm⁻¹ is damped by Grimme's formula. Only one conformer counts, so entropies and free energies of floppy molecules are rough. All the methods share these terms, and the spin–orbit shift.", "charges_and_bond_orders": "Intrinsic charges and spin populations come from the DFT code's own form of intrinsic atomic orbitals, and bond orders are Wiberg–Mayer indices in similar orbitals.", "spin_orbit_coupling": "Only degenerate radicals' first-order lowering is counted, from their PBE0 orbitals, or for a free atom from the DFT code's built-in PBE atom."}, "check_against_measurements": "This reaction counts as unchecked, as the check had too few cases like it. On 30 measured exchange enthalpies (nearly all the mean, per ligand, of replacing all of a centre's halides, methyls or hydrides with HF or water), ωB97M-V is off by a mean of 5 kJ/mol (11%), and passes the marks that were set beforehand.", "check_of_the_search": "Of 139 random reactions that were searched again, with 2.5 times the effort and other random starts, 0 of 263 species and 2 of 32 saddles came out over 4 kJ/mol lower. The largest fall in a barrier was 41 kJ/mol (13%). The reaction enthalpies moved by a mean of 0.1 kJ/mol (0.04%). That leaves out 1 whose repeat hadn't ended.", "products_less_reactants": {"enthalpy_at_298_K_kJ_per_mol": {"ωB97M-V": 34.1, "PBE0-D3(BJ)": 38.5, "r²SCAN-D4": 35.0, "ωB97M(2)": 38.3, "CCSD(T)": 46.7}, "agreement": "The 5 values agree on its sign. They span 13 kJ/mol, or 37% of ωB97M-V's.", "its_parts_kJ_per_mol": {"ωB97M-V electronic energy": 31.9, "spin–orbit shift": 0.0, "PBE0-D3(BJ) zero-point energy": 5.8, "heating to 298 K": -3.6}, "PBE0-D3(BJ)_entropy_at_298_K_J_per_mol_K": 47, "ωB97M-V_Gibbs_energy_at_1_bar_kJ_per_mol": {"298 K": 20, "500 K": 9, "700 K": -2}, "D3(BJ)_dispersion's_part_of_PBE0's_value_kJ_per_mol": 6.5}, "barrier": {"path": "One step, in the reactant's spin, in which one molecule of the co-reactant binds to the centre, and passes a hydrogen to the leaving ligand's donor atom. No other mechanism was searched, and one may be faster. Any complex of the two reactants isn't calculated here. Where a Lewis acid meets a base such as NH3 or H2O, the barrier from their complex can be higher by 100 kJ/mol or more.", "search": "It's the lowest found in 24 tries with the learned potential OrbMol-v2, refined in PBE0-D3(BJ). Only the potential's own saddle, which lies close by, was followed downhill to both sides.", "check_against_measurements": "This kind of step is unchecked, as the check had no such case. A check on 9 measured activation energies (of β-hydride elimination from alkyls of B, Al and Ga, and of the decay of SiH4, Si2H6 and GeH4) missed its marks, as only 5 gave a saddle in PBE0. With ωB97M-V added for such saddles, 9 of the same cases give one, and ωB97M-V is off by a mean of 10 kJ/mol (6.3%), and most on Si2H6, whose saddle lies under its products. Its changes between like molecules are 83% off, and too few are clear for a verdict.", "notes": ["The saddle lies below the separate reactants, which first bind to each other.", "In enthalpy the saddle lies below the separate products, so parting those takes more than this barrier."], "from_the_separate_reactants_to_the_saddle_without_tunnelling": {"enthalpy_at_298_K_kJ_per_mol": {"ωB97M-V": -62.8, "PBE0-D3(BJ)": -69.4, "r²SCAN-D4": -75.7, "ωB97M(2)": -62.1, "CCSD(T)": -62.0}, "agreement": "The 5 values agree on its sign. They span 14 kJ/mol, or 22% of ωB97M-V's.", "its_parts_kJ_per_mol": {"ωB97M-V electronic energy": -56.8, "spin–orbit shift": 0.0, "PBE0-D3(BJ) zero-point energy": -1.5, "heating to 298 K": -4.6}, "PBE0-D3(BJ)_entropy_at_298_K_J_per_mol_K": -136, "ωB97M-V_Gibbs_energy_at_1_bar_kJ_per_mol": {"298 K": -22, "500 K": 6, "700 K": 34}, "D3(BJ)_dispersion's_part_of_PBE0's_value_kJ_per_mol": -8.6}, "saddle_in_PBE0-D3(BJ)": {"imaginary_wavenumber_cm⁻¹": 491, "breaking": [{"bond": "O–H", "length_Å": 1.155, "order": 0.48}, {"bond": "Ca–N", "length_Å": 2.762, "order": 0.05}], "forming": [{"bond": "N–H", "length_Å": 1.339, "order": 0.39}, {"bond": "Ca–O", "length_Å": 2.252, "order": 0.16}], "moving_hydrogen's_intrinsic_charge_e": 0.32, "centre's_intrinsic_charge_e": 1.76, "atoms_Å": "Ca 0.000 0.000 0.000; C 1.815 2.987 -0.916; N 1.573 1.638 -0.488; C 2.581 0.829 -0.186; C 4.021 1.259 -0.270; N 2.273 -0.405 0.204; C 3.325 -1.322 0.541; H 2.396 3.054 -1.846; H 2.332 3.599 -0.164; H 0.858 3.474 -1.111; H 4.563 0.614 -0.966; H 4.132 2.289 -0.595; H 4.503 1.146 0.703; H 2.887 -2.278 0.835; H 3.946 -0.985 1.384; H 4.008 -1.531 -0.294; C -3.736 1.473 -0.392; N -2.669 0.687 0.174; C -2.452 0.651 1.492; C -3.401 1.304 2.458; N -1.368 0.043 1.918; C -1.135 -0.074 3.335; H -3.675 2.535 -0.129; H -3.666 1.408 -1.479; H -4.737 1.117 -0.114; H -4.293 1.690 1.975; H -2.904 2.126 2.978; H -3.702 0.585 3.222; H -1.111 0.893 3.854; H -0.167 -0.549 3.499; H -1.885 -0.695 3.841; O -1.572 -0.991 -1.271; H -2.222 -0.291 -0.622; H -2.028 -1.794 -1.511"}}, "rates": {"method": "Transition-state theory for this one path, with no tunnelling or recrossing, for a free precursor molecule in 100 Pa of the co-reactant. It's capped where the step or its reverse would outrun the collisions of hard spheres 5 Å across. Where the two bind by over about 90 kJ/mol, most of the precursor can be held as their complex, and reacts more slowly than this. It's the forward rate alone, in the high-pressure limit, so a small molecule at a reactor's pressure can be far slower, and a surface far faster. The rates aren't checked against measurements, and an error of 10 kJ/mol changes one 8-fold at 300 °C. The methods share their entropies, whose error can be tenfold too, and isn't in the spread.", "200 °C": {"log10_of_the_rate_per_s": {"ωB97M-V": 5.5, "PBE0-D3(BJ)": 5.1, "r²SCAN-D4": 5.4, "ωB97M(2)": 5.1, "CCSD(T)": 4.1}, "spread_across_methods_in_powers_of_ten": 1.4, "in_ωB97M-V": {"set_by": "the products' parting", "ΔH_kJ_per_mol": 33, "log10_of_the_prefactor_of_exp(−ΔH/RT)_per_s": 9.2}}, "300 °C": {"log10_of_the_rate_per_s": {"ωB97M-V": 6.2, "PBE0-D3(BJ)": 5.8, "r²SCAN-D4": 6.1, "ωB97M(2)": 5.8, "CCSD(T)": 5.1}, "spread_across_methods_in_powers_of_ten": 1.1, "in_ωB97M-V": {"set_by": "the products' parting", "ΔH_kJ_per_mol": 33, "log10_of_the_prefactor_of_exp(−ΔH/RT)_per_s": 9.2}}, "400 °C": {"log10_of_the_rate_per_s": {"ωB97M-V": 6.7, "PBE0-D3(BJ)": 6.3, "r²SCAN-D4": 6.6, "ωB97M(2)": 6.4, "CCSD(T)": 5.7}, "spread_across_methods_in_powers_of_ten": 1.0, "in_ωB97M-V": {"set_by": "the products' parting", "ΔH_kJ_per_mol": 33, "log10_of_the_prefactor_of_exp(−ΔH/RT)_per_s": 9.3}}}, "species": [{"species": "Ca(Me-amd)2", "name": "bis(N,N'-dimethylacetamidinato)calcium", "formula": "C8H18CaN4", "spin": "singlet", "starts_relaxed": {"by the learned potential": 32, "by DFT, until clearly higher": 1}, "in_PBE0-D3(BJ)": {"bonds_to_the_centre": [{"ligand": "Me-amd", "count": 2, "binds": "by 2 of its 2 possible donor atoms", "distances_Å": {"Ca–N": [2.32, 2.323]}, "sum_of_those_bonds'_orders": 0.38, "ligand's_intrinsic_charge_e": -0.88}], "angles_degrees": {"N–Ca–N": [59, 139, 140]}, "centre's_charge_e": {"intrinsic": 1.75, "Bader": 1.6}, "dipole_moment_D": 0.02, "highest_filled_level_eV": -5.27, "orbital_gap_eV": 4.87, "zero_point_energy_kJ_per_mol": 685.9, "entropy_at_298_K_J_per_mol_K": 556, "strongest_harmonic_infrared_bands_[cm⁻¹,km/mol]": [[377, 192], [1239, 221], [1431, 388], [1577, 1098], [2973, 509]], "atoms_Å": "Ca 0.000 0.000 0.000; C 2.562 2.437 -0.762; N 1.914 1.162 -0.617; C 2.553 0.040 -0.926; C 3.967 0.027 -1.440; N 1.892 -1.103 -0.764; C 2.539 -2.345 -1.081; H 2.854 2.665 -1.796; H 3.460 2.545 -0.138; H 1.871 3.223 -0.452; H 4.007 -0.468 -2.413; H 4.386 1.024 -1.541; H 4.604 -0.552 -0.768; H 1.853 -3.170 -0.880; H 3.443 -2.532 -0.483; H 2.833 -2.428 -2.137; C -3.359 0.128 -1.336; N -2.291 0.053 -0.377; C -2.554 -0.028 0.923; C -3.957 -0.044 1.467; N -1.517 -0.096 1.752; C -1.747 -0.186 3.166; H -3.993 1.016 -1.217; H -2.931 0.182 -2.339; H -4.020 -0.749 -1.325; H -4.710 0.035 0.688; H -4.096 0.779 2.171; H -4.130 -0.967 2.025; H -2.279 0.683 3.578; H -0.787 -0.242 3.683; H -2.318 -1.078 3.461"}}, {"species": "H2O", "name": "water", "formula": "H2O", "smiles": "O", "spin": "singlet"}, {"species": "Ca(OH)(Me-amd)", "name": "(N,N'-dimethylacetamidinato)(hydroxo)calcium", "formula": "C4H10CaN2O", "spin": "singlet", "starts_relaxed": {"by the learned potential": 32, "by DFT, until clearly higher": 1}, "in_PBE0-D3(BJ)": {"bonds_to_the_centre": [{"ligand": "OH", "count": 1, "distances_Å": {"Ca–O": 2.021}, "bond_order": 0.36, "relaxed_force_constant_N_per_m": 238, "ligand's_intrinsic_charge_e": -0.96}, {"ligand": "Me-amd", "count": 1, "binds": "by 2 of its 2 possible donor atoms", "distances_Å": {"Ca–N": [2.315, 2.318]}, "sum_of_those_bonds'_orders": 0.39, "ligand's_intrinsic_charge_e": -0.87}], "angles_degrees": {"N–Ca–N": [59], "N–Ca–O": [150, 151]}, "centre's_charge_e": {"intrinsic": 1.83, "Bader": 1.62}, "dipole_moment_D": 2.36, "highest_filled_level_eV": -5.58, "orbital_gap_eV": 4.92, "zero_point_energy_kJ_per_mol": 375.7, "entropy_at_298_K_J_per_mol_K": 432, "strongest_harmonic_infrared_bands_[cm⁻¹,km/mol]": [[392, 133], [589, 317], [1431, 201], [1571, 557], [2978, 226]], "atoms_Å": "Ca 0.000 0.000 0.000; O 0.039 -0.080 -2.019; H 0.062 -0.109 -2.969; C -0.489 -2.278 2.764; N -0.253 -1.053 2.049; C -0.088 0.091 2.705; C -0.137 0.177 4.207; N 0.127 1.188 1.982; C 0.310 2.448 2.649; H 0.332 -2.555 3.438; H -1.411 -2.265 3.360; H -0.593 -3.093 2.045; H 0.809 0.567 4.589; H -0.913 0.881 4.516; H -0.332 -0.782 4.676; H 0.478 3.227 1.905; H 1.177 2.461 3.324; H -0.561 2.757 3.243"}}, {"species": "HMe-amd", "name": "N,N'-dimethylacetamidine", "formula": "C4H10N2", "smiles": "CN=C(C)NC", "spin": "singlet"}], "run_times": ["search over shapes, conformers and spins, with the learned potential OrbMol-v2, 4 runs (3 to 31 atoms): 13 to 216 s each on 4 vCPUs (AMD EPYC, Intel Xeon).", "PBE0-D3(BJ) relaxations and vibrations, in the DFT code (31 atoms): 279 s on 16 vCPUs (AMD EPYC).", "single points in four functionals, with PBE0's charges and bond orders, in the DFT code, 2 runs (31 to 34 atoms): 192 to 212 s each on 16 vCPUs (AMD EPYC).", "PBE0-D3(BJ) relaxations and vibrations, in the DFT code, 2 runs (3 to 16 atoms): 7 to 44 s each on 4 vCPUs (AMD EPYC).", "single points in four functionals, with PBE0's charges and bond orders, in the DFT code, 2 runs (3 to 16 atoms): 13 to 51 s each on 4 vCPUs (AMD EPYC).", "PBE0-D3(BJ) relaxations and vibrations, in the DFT code (18 atoms): 158 s on 8 vCPUs (AMD EPYC).", "single points in four functionals, with PBE0's charges and bond orders, in the DFT code (18 atoms): 119 s on 8 vCPUs (AMD EPYC).", "CCSD(T) in a triple-zeta basis, and MP2 in a quadruple-zeta one, in the DFT code, 2 runs (31 to 34 atoms): 50 to 60 s each on one H200.", "CCSD(T) in a triple-zeta basis, and MP2 in a quadruple-zeta one, in the DFT code (3 atoms): 3 s on 4 vCPUs (AMD EPYC).", "CCSD(T) in a triple-zeta basis, and MP2 in a quadruple-zeta one, in the DFT code, 2 runs (16 to 18 atoms): 42 to 352 s each on 16 vCPUs (AMD EPYC).", "search for the saddle point, with the learned potential OrbMol-v2 (34 atoms): 444 s on 4 vCPUs (Intel Xeon).", "PBE0-D3(BJ) saddle search and vibrations, in the DFT code (34 atoms): 294 s on 16 vCPUs (AMD EPYC)."]}